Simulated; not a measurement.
{"formula": "MnHfSb2O8", "space_group": "Cmmm", "property": "band gap and magnetic moments under pressure", "method": {"name": "r²SCAN+U (U = 1.7 eV on Mn), from cells of slightly less and more volume with the shape and atoms relaxed, at 0 K", "program": "dft", "known_error": "In our tests of r²SCAN on nine mostly stiff crystals without moments, the gap's dE/d ln V was on average 1.0 eV from the measured one and its dE/dP 7 meV per GPa, though a soft crystal's error per GPa can be many times that, and those tests say nothing of a magnet's slopes."}, "notes": ["The slopes leave out spin–orbit coupling, which can change them.", "The remaining notes are on the crystal's structure and ground state.", "In our tests on oxides of divalent Mn or Ni, the gap in r²SCAN with a U was mostly too narrow, by up to 1.8 eV.", "r²SCAN+U can choose the wrong magnetic order, or give one to a crystal that really has none."], "caution": "Some of these results are doubtful; see the notes after them.", "structure": {"cell": {"a": 6.668, "b": 6.902, "c": 6.286}, "sites": [["Mn", "2a", 0, 0, 0], ["Hf", "2d", 0, 0, 0.5], ["Sb", "4l", 0, 0.5, 0.2463], ["O", "4i", 0, 0.3145, 0], ["O", "4j", 0, 0.3108, 0.5], ["O", "8o", 0.2084, 0, 0.261]], "relaxed_in": "r²SCAN+U (U = 1.7 eV on Mn)", "starting_structure": "a calculated one from the Alexandria database"}, "values": {"gap_slope_with_pressure_meV_per_GPa": 3.6, "gap_slope_with_log_volume_eV": -0.67, "least_direct_gap_slope_with_log_volume_eV": -0.4, "log_moment_slope_with_log_volume": 0.05, "hydrostatic_bulk_modulus_GPa": 186}, "ground_state": {"method": "r²SCAN+U", "program": "dft", "energy_above_hull_meV_per_atom": 29, "band_gap_eV": 0.88, "band_gap_with_spin_orbit_eV": 0.89, "magnetic_order": "antiferromagnetic"}, "notes_on_the_results": {"notes": ["With 2% less and more volume (steps of 0.02 in ln V), and the shape and atoms relaxed, in the same magnetic order, the pressure changes by +3.91 and −3.52 GPa, which is a bulk modulus of 186 GPa. Each 1% of volume changes a by 0.29%, b by 0.49% and c by 0.22%.", "The r²SCAN+U gap changes by +12 meV when squeezed and by −14 meV when stretched, so dE/d ln V is −0.67 eV and dE/dP is 3.6 meV per GPa.", "The least direct gap changes by +7 meV when squeezed and by −9 meV when stretched, so its dE/d ln V is −0.40 eV and its dE/dP is 2.2 meV per GPa.", "The integral of the spin density's size, which is 0.41 μB per atom, changes by −0.11% when squeezed and by +0.11% when stretched, so d ln m/d ln V is 0.05.", "A slope of under 1 eV in the volume is within the method's error, so even its sign is unsure."]}, "run_times": {"this_property": ["r²SCAN+U relaxation in a fixed cell, 7 runs (24 atoms, 128 k-points, spin-polarised): from 49 s (2 steps) to 2.0 min (5 steps) on 16 vCPUs (Intel Xeon), summing to 9.0 min.", "r²SCAN+U single point with band energies, 3 runs (24 atoms, 128 k-points, bands at 52 k-points, spin-polarised): 28 to 73 s each on 16 vCPUs, summing to 2.5 min.", "Together these used 3.1 vCPU-hours."]}}